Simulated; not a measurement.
{"formula": "GaIrSe3", "space_group": "Pnma", "property": "large polarons", "method": {"name": "r²SCAN, by Fröhlich's model and Feynman's solution of it, from the band masses, the Born charges and the vibrations at Γ", "program": "dft", "known_error": "In our tests on six simple semiconductors and halides, the electrons' coupling lay within 20% of the value that follows from measurements in five (listed by Devreese, arXiv:cond-mat/0004497) and was half of it in CuCl (whose measured phonon we took from memory), and holes, edges of d or f bands and compounds of Pb, Bi or Po weren't tested."}, "notes": ["Spin–orbit coupling is left out. Where an edge is made of the levels of Ir or Se, other than s levels, it can change that carrier's mass severalfold, and the other values change with the mass.", "Masses are in electron masses, at the polar phonons' energy from each band edge, and α is the Fröhlich coupling. The model leaves out short-range forces, which can trap a carrier whatever its α.", "Here k is in the reciprocal vectors of the cell that is given.", "The remaining notes are on the crystal's structure and ground state.", "The gap in r²SCAN is typically 20 to 30% too narrow, by our tests."], "structure": {"cell": {"a": 10.218, "b": 3.805, "c": 12.641}, "sites": [["Ga", "4c", 0.2481, 0.25, 0.2077], ["Ir", "4c", 0.4035, 0.25, 0.8945], ["Se", "4c", 0.2605, 0.25, 0.3979], ["Se", "4c", 0.3981, 0.25, 0.6947], ["Se", "4c", 0.4392, 0.25, 0.0905]], "relaxed_in": "r²SCAN", "starting_structure": "a guess, made by putting other elements into another crystal's structure, and relaxing or resizing it with learned potentials"}, "values": {"electron_frohlich_coupling": null, "electron_polaron_binding_meV": null, "electron_polaron_mass_m_e": null, "hole_frohlich_coupling": 0.529, "hole_polaron_binding_meV": 12, "hole_polaron_mass_m_e": 1.0, "mean_longitudinal_polar_phonon_meV": 22}, "ground_state": {"method": "r²SCAN", "program": "dft", "energy_above_hull_meV_per_atom": 0, "magnetic_order": "none"}, "notes_on_the_results": {"notes": ["ε∞ is 8.41 and ε₀ is 10.1, and 1/ε∞ − 1/ε₀, as a mean over directions, is 0.0206. The longitudinal polar modes that screen most lie between 16 and 36 meV.", "Electrons, at a point near k = (0, 0.47, 0): the conductivity mass is 0.90, and α uses ⟨√m⟩² = 1.0. Summed over the polar modes, α is 0.51, and with a mean phonon of 22 meV the length √(ħ/2mω) is 13.0 Å. The polaron is bound by 11.5 meV, and its mass is 0.99. With the band's anisotropy, the coupling is taken to add to the polaron's mass as α = 0.57 would in a round band. By direction and band, the masses run from about 0.65 to 2.3 or more, so one mass stands for them only roughly. None of these numbers for the electrons counts as a value, since in r²SCAN another valley at Γ, or a flat stretch of the band, lies within 0.05 eV of their edge, and the model leaves that out.", "Holes, at a point near k = (0, 0.05, 0): the conductivity mass is 0.93, and α uses ⟨√m⟩² = 1.1. Summed over the polar modes, α is 0.53, and with a mean phonon of 22 meV the length √(ħ/2mω) is 12.4 Å. The polaron is bound by 11.9 meV, and its mass is 1.0. With the band's anisotropy, the coupling is taken to add to the polaron's mass as α = 0.60 would in a round band. By direction and band, the masses run from about 0.62 to 4.5 or more, so one mass stands for them only roughly. Another valley at a point near k = (0.5, 0.19, 0.5), 0.13 eV further from the gap, is left out."]}, "run_times": {"this_property": ["r²SCAN DFPT Γ-point phonons, permittivity and Born charges with their ground state (20 atoms, 40 k-points, further k-points of its own for the field's response): 7.3 min on 16 vCPUs (Intel Xeon).", "r²SCAN single point with band energies, 2 runs (20 atoms, 20 k-points, bands at 99 k-points): 42 to 44 s each on 16 vCPUs (Intel Xeon).", "r²SCAN single point with band energies, 7 runs (20 atoms, 20 k-points): from 29 s (bands at 1 k-point) to 53 s (bands at 14 k-points) on 4 vCPUs (Intel Xeon), summing to 4.4 min.", "Together these used 2.6 vCPU-hours."]}}